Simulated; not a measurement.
{"formula": "La6GeSb2Se3", "space_group": "C2/m", "property": "optical response and colour of a metal", "method": {"name": "r²SCAN+rVV10", "program": "dft", "known_error": "In our tests on 21 metals, its reflectance near 633 nm missed the measured one by 4 percentage points in the median, but by 19 to 28 in copper, TiN and AuAl₂, and in an earlier test by 38 in VN."}, "notes": ["The spectrum is that of independent particles, without local fields or spin–orbit coupling. The free electrons' damping isn't calculated, but taken as 0.1 eV. The transitions between bands are smeared by 0.1 eV, and their lifetimes, which would smooth peaks and dips, are left out.", "A reflectance is a flat surface's at normal incidence, and the colour is that of its mirror reflection in daylight. They and ε are means over polarisations. The film is free-standing and has that mean ε, and the sunlight is AM1.5G. The sphere is far smaller than the wavelength, and a value for a range is a mean over photon energy.", "r²SCAN+rVV10 misplaces the f levels of La, so the transitions from or to them are unreliable.", "The lowest plasmon is taken as the first energy at which ε₁ rises through zero with an ε₂ under 2, or under 5 if that zero is sharp. The strongest peak of energy loss can lie far higher."], "structure": {"cell": {"a": 19.284, "b": 4.448, "c": 8.854, "beta": 102.52}, "sites": [["La", "4i", 0.1622, 0, 0.0747], ["La", "4i", 0.1635, 0, 0.5885], ["La", "4i", 0.4979, 0, 0.2388], ["Ge", "2a", 0, 0, 0], ["Sb", "4i", 0.3329, 0, 0.6657], ["Se", "2c", 0, 0, 0.5], ["Se", "4i", 0.3318, 0, 0.1661]], "relaxed_in": "r²SCAN+rVV10", "starting_structure": "a calculated one from the Alexandria database"}, "values": {"unscreened_plasma_energy_of_free_electrons_eV": 3.36, "least_unscreened_plasma_energy_over_polarisations_eV": 3.27, "polarisation_of_plasmon_and_onset": "none, as they are those of the mean ε", "lowest_plasmon_eV": 1.0, "interband_onset_eV": null, "width_of_clear_window_above_plasmon_eV": 0.0, "reflectance_percent": {"450 nm": 32, "550 nm": 31, "633 nm": 29, "650 nm": 29}, "permittivity_at_633_nm": {"ε1": 7.3, "ε2": 6.0}, "interband_ε2": {"0.5 eV": 3.8, "0.75 eV": 1.5, "1 eV": 1.5, "1.25 eV": 3.7, "1.5 eV": 5.5, "2 eV": 6.0, "3 eV": 7.8, "5 eV": 8.0}, "colour_CIELAB": {"L*": 62, "a*": -2, "b*": -2, "C*": 3}, "sunlight_absorbed_by_an_opaque_piece_percent": 66, "daylight_through_a_10_nm_film_percent": 49, "width_of_hyperbolic_range_eV": 0.0, "absorption_of_a_small_sphere_in_water_um2_per_um3": {"400 to 700 nm": 12, "700 to 1350 nm": 9.0}, "mean_interband_ε2_from_800_to_2500_nm": 2.9}, "ground_state": {"method": "r²SCAN+rVV10", "program": "dft", "energy_above_hull_meV_per_atom": 25, "magnetic_order": "none"}, "notes_on_the_results": {"notes": ["The free electrons' plasma energy is 3.36 eV (3.5 along b, 3.4 at 20° from a and 3.3 at 33° from c). With the transitions between bands, the lowest plasmon lies at 1.00 eV, where the mean ε₁ rises through zero and ε₂, with the free electrons' part, is 2.7. With such a loss a zero counts only if its width is under a fifth of its energy, and this one's width is 0.17 eV, which depends on the assumed damping.", "Up to 8 eV, the mean ε₂ of the transitions between bands has a local peak of 8.2 at 2.8 eV. It is already over 1 at 0.3 eV, the lowest energy that is looked at, so no onset is given. It is over 1 at the plasmon, so no clear window, in which it would stay under 1, opens there.", "Between 0.5 and 5 eV, a small sphere of it in water absorbs with its most prominent peak at 0.91 eV, where its cross-section for each volume is 34 μm² per μm³ and ε is −4.0 + 2.3i for the polarisation that absorbs most. By 5 eV that cross-section has risen further, to 42. The sphere's plasmon needs ε₁ near −3.5 and a small ε₂.", "From 6.48 eV to 6.82 eV, ε₁ is negative for one polarisation and positive for another, and that is the widest of several such stretches. But to count as hyperbolic it has to be larger in size than ε₂ in both, and no such range is 0.05 eV wide. Within that stretch it comes nearest at 6.60 eV, where ε is −0.76 + 7.9i along b and 0.76 + 7.7i at 29° from a."]}, "run_times": {"this_property": ["r²SCAN+rVV10 single point with independent-particle optics (12 atoms, 200 k-points, 100-point k-mesh for the optics, 252 bands, k·p interpolation between the k-points): 2.2 min on 16 vCPUs (AMD EPYC)."]}}